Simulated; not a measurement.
{"formula": "Sm3AuO6", "space_group": "P-1", "property": "Bader charges", "method": {"name": "r²SCAN, with Bader's analysis of the density", "program": "our DFT code", "known_error": "In our tests on ten compounds of lanthanides with 4f in the core, our DFT code's charge on the lanthanide was 0.03 to 0.08 e higher than VASP's, and no other element's differed by more."}, "notes": ["Sites are numbered by element in the order of the structure's list, and are given only where an element's atoms differ by 0.05 e or more.", "A Bader charge is not an oxidation state: in a salt it's usually smaller, and in an alloy it also counts how the atoms share the space.", "Our own script averages the atoms' charges, and gives any maximum of the density on a bond between two like atoms of a non-metal or metalloid to those atoms.", "The values leave out spin–orbit coupling.", "The remaining notes are on the crystal's structure and ground state.", "Sm is calculated as trivalent, with its 4f electrons held in the core, so their moment and levels are left out. Its PAW file is pslibrary's, regenerated with an added f projector that was set by agreement with VASP.", "Sm's empty 4f level may really lie below the conduction band, and narrow the gap.", "The gap in r²SCAN is usually too narrow, unless a real 4f level lies inside it.", "The ground state's values with spin–orbit coupling are our DFT code's without it, plus the changes that VASP finds in r²SCAN, since our DFT code can't add it with our PAW files that hold 4f electrons in the core."], "values": {"mean_charges_e": {"Sm": 2.19, "Au": 1.1, "O": -1.28}, "charges_of_unlike_sites_e": {"O1": -1.2, "O2": -1.22, "O3": -1.42}, "mean_basin_volumes_Å3": {"Sm": 15.3, "Au": 18.1, "O": 13.4}}, "structure": {"cell": {"a": 3.727, "b": 5.629, "c": 7.073, "alpha": 90.74, "beta": 103.02, "gamma": 91.11}, "sites": [["Sm", "1a", 0, 0, 0], ["Sm", "2i", 0.3896, 0.471, 0.7335], ["Au", "1b", 0, 0, 0.5], ["O", "2i", 0.1293, 0.7923, 0.2954], ["O", "2i", 0.1555, 0.3003, 0.3835], ["O", "2i", 0.4834, 0.7443, 0.9792]], "relaxed_in": "r²SCAN", "starting_structure": "a measured one from the Crystallography Open Database"}, "ground_state": {"method": "r²SCAN", "program": "our DFT code", "energy_above_hull_meV_per_atom": 0, "magnetic_order_without_4f_moments": "none"}, "run_times": {"this_property": ["Our DFT code, r²SCAN single point with Bader charges (10 atoms, 288 k-points): 14 s on 16 vCPUs (AMD EPYC)."]}}